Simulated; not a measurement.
{"property": "core-level binding energies and their shifts (XPS)", "surface": "bare NiAl(110)", "species": "SiH2(NMe2)2 (bis(dimethylamino)silane), adsorbed whole. Its Si is bonded to 2 Ni of the surface; 2 of its H are each bonded to 1 Ni of the surface; 1 of its N is bonded to 1 Al of the surface.", "structure_from": "r²SCAN+rVV10 in our DFT code relaxed it, after a search with a learned potential. It's the lowest structure found in which the adsorbate stays whole, and its reactions, which may lead lower, weren't searched for. In that functional it lies at -2.17 eV from the clean slab and the free adsorbate.", "series": ["Core levels after adsorption of the dimethylaminosilanes on bare NiAl(110), changing the number of amino groups", "Core levels after adsorption of the disubstituted silanes, SiH2X2, on bare NiAl(110), changing the group X", "Core levels after adsorption of SiH2(NMe2)2 on bare silicides and aluminides, changing the compound"], "slab": "The slab was cut from the bulk crystal, with 4 atomic layers. The lowest 2 are held at the bulk's places. Here its cell has 32 Ni, 32 Al, Si, 14 H, 4 C and 2 N in all, on 0.92 nm², which makes 1.08 of the added species per nm².", "definition": "A binding energy is the energy that takes one electron out of that atom's core shell, with the other electrons relaxed and the nuclei held, as in the main line of an X-ray photoelectron spectrum (XPS). It counts from the Fermi level. For a shift from a gas, the clean face's work function is added. A shift is this line less the other, so that a positive one is a higher binding energy. Its initial-state part is the change in the depth of the shell's Kohn–Sham level without a hole, and its final-state part is the rest, which is negative where the hole is better screened. Satellites, multiplets and vibrations are left out.", "method": "Plane-wave PAW DFT in VASP 6.6.1, in r²SCAN, RPBE and PBEsol, all on that one structure, with a cutoff of 450 eV, real-space projectors, Gaussian smearing of 0.15 eV, a Γ-centred 3×3 mesh, and the Coulomb kernel cut off across the vacuum. The PAW files are Ni, Al_GW, Si_GW, H, C and N_GW. Each energy is the difference of two self-consistent total energies, with and without the hole (ΔSCF). The hole is spherical and has no spin, and the rest of the core is frozen. The runs have no spin. The electron goes to the Fermi level. Our own classical correction, for a charge and its mirror image with the calculated dipole, takes out the repulsion of the hole's periodic images. Charges are Bader's, from critic2, and count the hole's own. They're only a rough guide to a shift, since a hole makes its atom's basin swell, and the border between two atoms of one element moves easily. So a species' gain of Bader electrons overstates what the hole draws from the slab, most of all where its atom is bonded to the surface. A bond here is a distance within about 0.4 Å of the sum of two covalent radii.", "scale": "The calculation gives only differences, so each functional is made to match one measured line of each element, which no shift depends on: Si 2p3/2 at 107.1 eV in SiH4 gas (our estimate from the 107.3 eV that Ozaki et al., 2016 give for Si 2p, which we take for the doublet's centre); N 1s at 405.52 eV in NH3 gas (as given by Jana and Herbert, 2023); C 1s at 290.84 eV in CH4 gas (as given by Wang and Chong, 2025); Ni 2p3/2 at 852.8 eV from the Fermi level in NiAl (as given by Hsu et al., 1988); Al 2p3/2 at 72.7 eV from the Fermi level in aluminium (as given by Preobrajenski et al., 2021).", "known_errors": "Our lab check was on faces of metals, clean and with atoms or small molecules. r²SCAN missed 19 measured shifts of the substrate's own top atoms by 0.07 eV on average, or 20% of their mean size (RPBE by 0.06 eV and PBEsol by 0.06 eV), and by 0.1 at most, and had the right sign in 15 of the 15 of 0.2 eV or more. It missed 34 binding energies by 0.20 eV on average, or 0.05% (RPBE by 0.26 eV and PBEsol by 0.27 eV), and by 0.7 at most. In a change of those from one species or surface to another it missed by 0.29 eV, or 23% of the changes' mean size. That met our own marks. It had no case like this one, with such a species on this sort of substrate, so these values' errors may be larger. The scale of Al is set in a metallic crystal, and carries over to other materials less well. On such scales r²SCAN's binding energies of gases were off from measurements by -0.1 to +0.1 eV for Sn, -1.2 to -0.3 eV for Ti, -1.1 to -0.3 eV for Cr, +0.3 to +0.4 eV for Fe and +0.2 to +0.9 eV for Co (at most 0.3%), and no other element was tested. A distance between such a line and another element's has that error too, and shifts between like compounds should be surer. On the molecules by which we chose the PAW files, r²SCAN's shifts differed on average from those of all-electron PySCF, whose whole core relaxes, by 0.18 eV for Si (7%; 6 molecules; 0.11 eV in the final-state part alone), 0.04 eV for N (1%; 8 molecules; 0.02 eV in the final-state part alone), 0.05 eV for C (1%; 10 molecules; 0.03 eV in the final-state part alone), 0.08 eV for Ni (8%; 3 molecules; 0.23 eV in the final-state part alone) and 0.15 eV for Al (6%; 6 molecules; 0.09 eV in the final-state part alone). In tests on Al, Cu or Ru, a line moved by 0.02 eV on average and 0.07 at most with the holes twice as far apart, at the same coverage (6 holes, in PBEsol); by 0.01 eV on average and 0.02 at most with a finer k-mesh (6 holes, in PBEsol); by 0.04 eV on average and 0.14 at most with a cutoff of 600 eV and exact projectors (6 holes, in r²SCAN). At the top of a tall species the holes' distance moved one by 0.11 eV. No thicker slab of a metal was tested. No shift of a surface species from a free molecule was checked against measurements, and such a one also has the error of the face's vacuum level. The lines are for this coverage, and include the field of the species in the other cells. In three PBEsol tests outside metals, a quarter of the coverage moved a line by 0.14 to 0.37 eV, or 14 to 27% of the species' change to the vacuum level. A line also depends on its structure: bonds 0.02 Å shorter moved one molecule's Hf 4f by 0.22 eV.", "substrate": {"about": "Its own lines are of a hole in a supercell of 128 atoms of the bulk crystal, at the slab's calculated lattice. The scales' crystals have lattices of their own, so even a pure metal's line can differ a little from the one that sets its scale.", "binding_energy_eV": {"Ni 2p3/2": {"r²SCAN": 852.87, "RPBE": 852.87, "PBEsol": 852.87}, "Al 2p3/2": {"r²SCAN": 72.42, "RPBE": 72.48, "PBEsol": 72.46}}, "clean_face's_work_function_eV": {"r²SCAN": 4.83, "RPBE": 4.62, "PBEsol": 4.81}, "work_function_with_the_species_in_r²SCAN_eV": 3.32}, "lines": [{"line": "Si 2p3/2", "atom": "Si1", "which_is": "Si in SiH2(NMe2)2, bonded to 2 H and 2 N, and to 2 Ni of the surface", "atoms_like_it_with_itself": 1, "bond_lengths_ang": {"H": [1.71, 1.71], "N": [1.72, 1.82], "surface Ni": [2.27, 2.27]}, "height_over_the_clean_face's_outermost_heavy_atom_ang": 1.8, "binding_energy_eV": {"r²SCAN": 100.97, "RPBE": 100.96, "PBEsol": 100.94}, "shifts": [{"from": "free SiH2(NMe2)2's Si bonded to 2 H and 2 N", "eV": {"r²SCAN": -0.54, "RPBE": -0.68, "PBEsol": -0.53}, "initial-state_part_in_r²SCAN_eV": 2.35, "final-state_part_in_r²SCAN_eV": -2.89}], "in_r²SCAN": {"bader_charge_without_and_with_the_hole_e": [2.22, 1.31], "species'_gain_of_bader_electrons_with_the_hole": 1.06, "correction_for_the_hole's_images_already_included_eV": -0.01}}, {"line": "N 1s", "atom": "N2", "which_is": "N in SiH2(NMe2)2, bonded to 2 C and Si, and to Al of the surface", "atoms_like_it_with_itself": 1, "bond_lengths_ang": {"C": [1.48, 1.48], "Si": [1.82], "surface Al": [2.16]}, "height_over_the_clean_face's_outermost_heavy_atom_ang": 2.3, "binding_energy_eV": {"r²SCAN": 399.31, "RPBE": 399.34, "PBEsol": 399.45}, "shifts": [{"from": "free SiH2(NMe2)2's N bonded to 2 C and Si", "eV": {"r²SCAN": 0.15, "RPBE": 0.01, "PBEsol": 0.11}, "initial-state_part_in_r²SCAN_eV": 2.61, "final-state_part_in_r²SCAN_eV": -2.46}], "in_r²SCAN": {"bader_charge_without_and_with_the_hole_e": [-1.62, -1.38], "species'_gain_of_bader_electrons_with_the_hole": 0.59, "correction_for_the_hole's_images_already_included_eV": -0.04}}, {"line": "C 1s", "atom": "C3", "which_is": "C in SiH2(NMe2)2, bonded to 3 H and N", "atoms_like_it_with_itself": 4, "bond_lengths_ang": {"H": [1.09, 1.1, 1.1], "N": [1.45]}, "height_over_the_clean_face's_outermost_heavy_atom_ang": 3.6, "doubt": "With a hole in every cell the work function is under 2 eV, so the species probably draws too many electrons. In one such test, putting the holes twice as far apart cut those by 30%, and the line by 0.11 eV.", "binding_energy_eV": {"r²SCAN": 286.16, "RPBE": 286.16, "PBEsol": 286.1}, "shifts": [{"from": "free SiH2(NMe2)2's C bonded to 3 H and N", "eV": {"r²SCAN": -0.27, "RPBE": -0.41, "PBEsol": -0.33}, "initial-state_part_in_r²SCAN_eV": 1.48, "final-state_part_in_r²SCAN_eV": -1.75}], "in_r²SCAN": {"bader_charge_without_and_with_the_hole_e": [0.34, -0.77], "species'_gain_of_bader_electrons_with_the_hole": 0.56, "range_of_the_like_atoms'_initial-state_shifts_from_this_one_eV": [0.0, 0.18], "correction_for_the_hole's_images_already_included_eV": -0.13}}, {"line": "N 1s", "atom": "N4", "which_is": "N in SiH2(NMe2)2, bonded to 2 C and Si", "atoms_like_it_with_itself": 1, "bond_lengths_ang": {"C": [1.45, 1.45], "Si": [1.72]}, "height_over_the_clean_face's_outermost_heavy_atom_ang": 3.0, "doubt": "With a hole in every cell the work function is under 2 eV, so the species probably draws too many electrons. In one such test, putting the holes twice as far apart cut those by 30%, and the line by 0.11 eV.", "binding_energy_eV": {"r²SCAN": 398.86, "RPBE": 398.88, "PBEsol": 399.0}, "shifts": [{"from": "free SiH2(NMe2)2's N bonded to 2 C and Si", "eV": {"r²SCAN": -0.3, "RPBE": -0.45, "PBEsol": -0.34}, "initial-state_part_in_r²SCAN_eV": 1.89, "final-state_part_in_r²SCAN_eV": -2.19}], "in_r²SCAN": {"bader_charge_without_and_with_the_hole_e": [-1.57, -1.34], "species'_gain_of_bader_electrons_with_the_hole": 0.65, "correction_for_the_hole's_images_already_included_eV": -0.09}}, {"line": "Ni 2p3/2", "atom": "Ni5", "which_is": "surface Ni bonded to H, 6 Al and 4 Ni, and to Si of the species", "atoms_like_it_with_itself": 2, "bond_lengths_ang": {"H": [1.55], "Al": [2.5, 2.5, 2.51, 2.53, 2.55, 2.62], "Ni": [2.85, 2.86, 2.88, 2.9], "species Si": [2.27]}, "height_over_the_clean_face's_outermost_heavy_atom_ang": 0.0, "binding_energy_eV": {"r²SCAN": 853.38, "RPBE": 853.34, "PBEsol": 853.33}, "shifts": [{"from": "the substrate's own line", "eV": {"r²SCAN": 0.51, "RPBE": 0.47, "PBEsol": 0.46}, "initial-state_part_in_r²SCAN_eV": 0.51, "final-state_part_in_r²SCAN_eV": 0.0}], "in_r²SCAN": {"bader_charge_without_and_with_the_hole_e": [-1.37, -0.6], "correction_for_the_hole's_images_already_included_eV": 0.0}}, {"line": "Al 2p3/2", "atom": "Al6", "which_is": "surface Al bonded to 6 Ni and 3 Al, and to N of the species", "atoms_like_it_with_itself": 1, "bond_lengths_ang": {"Ni": [2.41, 2.41, 2.62, 2.62, 2.62, 2.63], "Al": [2.91, 2.92, 2.94], "species N": [2.16]}, "height_over_the_clean_face's_outermost_heavy_atom_ang": 0.2, "binding_energy_eV": {"r²SCAN": 72.84, "RPBE": 72.89, "PBEsol": 72.86}, "shifts": [{"from": "the substrate's own line", "eV": {"r²SCAN": 0.42, "RPBE": 0.41, "PBEsol": 0.41}, "initial-state_part_in_r²SCAN_eV": 0.5, "final-state_part_in_r²SCAN_eV": -0.08}], "in_r²SCAN": {"bader_charge_without_and_with_the_hole_e": [1.78, 0.35], "correction_for_the_hole's_images_already_included_eV": 0.0}}], "agreement_of_the_functionals": {"shifts_whose_sign_they_agree_on": 5, "shifts_whose_sign_they_disagree_on": 0, "other_shifts_within_0.1_eV_of_zero_in_one_or_more": 1, "their_mean_span": "0.11 eV, or 29% of the shifts' mean size"}, "clean_face's_top_atoms'_binding_energies_in_r²SCAN_eV": ["Al bonded to 6 Ni and 4 Al, 0.0 Å deep: 72.25", "Ni bonded to 6 Al and 4 Ni, 0.2 Å deep: 852.50", "Al bonded to 8 Ni and 6 Al, 2.1 Å deep: 72.27", "Ni bonded to 8 Al and 6 Ni, 2.1 Å deep: 852.83"], "structure": {"about": "In Å, with z along the outward normal. The atoms with lines are numbered, and the rest of the species and the slab's nearest atoms follow.", "cell_ang": [[11.43, 0.0, 0.0], [-5.715, 8.082, 0.0], [0.0, 0.0, 21.0]], "atoms": ["Si1 0.00 0.00 0.00", "N2 -0.02 -1.75 0.53", "C3 1.23 1.76 1.80", "N4 0.02 1.19 1.24", "Ni5 1.43 0.01 -1.76", "Al6 -0.01 -2.17 -1.59", "H 1.69 -0.05 -0.24", "H -1.69 0.01 -0.24", "C -1.18 1.79 1.80", "H 2.12 1.30 1.36", "H 1.27 2.84 1.60", "H 1.27 1.60 2.89", "H -1.19 2.87 1.60", "H -2.08 1.36 1.36", "H -1.22 1.65 2.89", "C 1.16 -2.25 1.26", "C -1.22 -2.22 1.25", "H 1.18 -3.34 1.21", "H 2.08 -1.87 0.82", "H 1.11 -1.93 2.31", "H -2.13 -1.83 0.80", "H -1.17 -1.90 2.29", "H -1.26 -3.31 1.20", "Ni -1.43 0.03 -1.76", "Ni -1.46 -4.06 -1.97", "Ni 1.45 -4.05 -1.97", "Al 0.00 0.01 -3.82", "Al 2.89 2.05 -1.80", "Al 2.85 0.00 -3.83", "Al 2.90 -2.04 -1.83", "Al 0.00 2.13 -1.82", "Ni 1.40 -1.99 -3.79", "Ni -1.40 -1.99 -3.80", "Al -2.90 -2.03 -1.83", "Al 2.82 -6.03 -1.79", "Ni 1.43 2.00 -3.84", "Ni 4.33 0.01 -1.96", "Al 0.00 -4.03 -3.86", "Ni -4.33 0.00 -1.96"]}, "run_times": ["the ground state of a slab in VASP, in PBEsol and then RPBE and then r²SCAN (85 atoms): 1,115 s on 16 vCPUs (AMD EPYC).", "a core hole of a slab in VASP, in PBEsol and then RPBE and then r²SCAN, 6 runs (85 atoms): 958 to 1,608 s each on 16 vCPUs (AMD EPYC, Intel Xeon)."]}